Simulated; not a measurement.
{"formula": "BN", "space_group": "P6_3mc", "property": "Seebeck coefficient against doping and temperature", "of": {"carriers": "holes"}, "method": {"name": "Boltzmann equation at a constant relaxation time, on r²SCAN's bands with spin–orbit coupling", "program": "The DFT code and BoltzTraP2 26.3.1"}, "notes": ["BoltzTraP2 interpolated the bands from 191 k-points that symmetry leaves distinct, and misses further points near the edges by about 1 meV.", "Each mass is that of one parabolic band with as many holes and the same conductivity or Seebeck coefficient.", "The values without an axis are for grains of all orientations side by side.", "While one sign of carrier conducts, the coefficient depends on how the relaxation time changes with energy, and not on its length. The second set of values has scattering in proportion to the density of states, which in doped crystals missed measurements by more, nearly always falling short, and sometimes had the wrong sign.", "Doping only moves the Fermi level in the static crystal's bands, which is crude at 10²¹ per cm³. Phonon drag and polarons are left out, and whether the crystal can be so doped or so heated isn't calculated.", "The remaining notes are on the crystal's structure and ground state.", "The gap in r²SCAN is typically 20 to 30% too narrow, by our tests."], "caution": "Some of these results are doubtful; see the notes after them.", "structure": {"cell": {"a": 2.544, "c": 4.208}, "sites": [["B", "2b", "1/3", "2/3", 0], ["N", "2b", "1/3", "2/3", 0.3746]], "relaxed_in": "r²SCAN", "starting_structure": "a calculated one from the Materials Project"}, "values": {"net_doping_per_cm3": [1e+18, 1e+19, 1e+20, 1e+21], "seebeck_coefficient_microvolt_per_K": {"300 K": [547, 351, 167, 44], "600 K": [636, 438, 244, 89], "900 K": [690, 492, 297, 128]}, "seebeck_coefficient_with_scattering_by_density_of_states_microvolt_per_K": {"300 K": [484, 292, 130, 21], "600 K": [586, 389, 200, 51], "900 K": [638, 440, 246, 81]}, "seebeck_coefficient_by_axis_microvolt_per_K": {"a": {"300 K": [549, 352, 168, 42], "600 K": [636, 438, 243, 84], "900 K": [687, 489, 293, 122]}, "c": {"300 K": [543, 346, 163, 52], "600 K": [637, 439, 247, 103], "900 K": [700, 502, 308, 144]}}, "conductivity_over_relaxation_time_1e18_per_ohm_m_s": {"300 K": [0.03, 0.3, 3.0, 30], "600 K": [0.03, 0.3, 3.0, 30], "900 K": [0.03, 0.3, 3.0, 30]}, "conductivity_over_relaxation_time_by_axis_1e18_per_ohm_m_s": {"a": {"300 K": [0.033, 0.33, 3.4, 34], "600 K": [0.034, 0.34, 3.4, 33], "900 K": [0.034, 0.34, 3.4, 33]}, "c": {"300 K": [0.022, 0.22, 2.2, 22], "600 K": [0.022, 0.22, 2.2, 24], "900 K": [0.023, 0.23, 2.3, 25]}}, "fermi_level_below_the_valence_band_top_eV": {"300 K": [-0.09, -0.03, 0.05, 0.25], "600 K": [-0.24, -0.12, 0.01, 0.24], "900 K": [-0.42, -0.24, -0.05, 0.22]}, "conductivity_mass_in_electron_masses": {"300 K": [0.95, 0.95, 0.93, 0.94], "600 K": [0.93, 0.93, 0.92, 0.94], "900 K": [0.93, 0.93, 0.93, 0.94]}, "seebeck_mass_in_electron_masses": {"300 K": [1.5, 1.5, 1.5, 1.5], "600 K": [1.5, 1.5, 1.5, 1.6], "900 K": [1.5, 1.5, 1.5, 1.6]}, "highest_power_factor_over_relaxation_time_1e10_W_per_m_K2_s": {"300 K": 8.7, "600 K": 24, "900 K": 49}, "doping_at_that_power_factor_per_cm3": {"300 K": 2e+20, "600 K": 1e+21, "900 K": 1e+21}, "seebeck_coefficient_at_that_power_factor_microvolt_per_K": {"300 K": 136, "600 K": 89, "900 K": 128}, "with_a_coefficient_of_at_least_100_microvolt_per_K": {"highest_power_factor_over_relaxation_time_1e10_W_per_m_K2_s": {"600 K": 24}, "doping_at_that_power_factor_per_cm3": {"600 K": 5e+20}, "seebeck_coefficient_at_that_power_factor_microvolt_per_K": {"600 K": 125}}, "gap_of_these_bands_eV": 5.75}, "ground_state": {"method": "r²SCAN", "program": "dft", "energy_above_hull_meV_per_atom": 78, "magnetic_order": "none"}, "notes_on_the_results": {"notes": ["The bands have a gap of 5.75 eV, against a gap of 5.75 eV without spin–orbit coupling.", "Within 0.3 eV of their top, the valence bands have maxima at Γ (one valley, shared by 2 bands) and at Γ (one valley, 0.28 eV lower).", "The highest power factor is sought among the dopings of 10¹⁷ to 10²¹ per cm³ that give the coefficient the carriers' own sign, and leave the Fermi level within 0.5 eV of the gap. At 600 and 900 K it is still rising at one of those limits. At 600 K its coefficient is under 100 μV/K in size, so the carriers' own conduction of heat would leave a poor thermoelectric.", "The remaining notes are on the crystal's structure and ground state.", "The crystal lies 78 meV per atom above another structure of this formula, a measured one (COD 9008997) in space group P6_3/mmc, whose strongest bonds, judged by their lengths, form layers."], "on_the_method": {"known_error": "In our only tests with gaps over 1 eV in r²SCAN, on three oxides and TiCoSb, whose gaps reach 2.2 eV, it fell short of all 14 measured coefficients, typically by a third."}}, "run_times": {"this_property": ["r²SCAN+SOC single point with band energies, 3 runs (4 atoms, 486 k-points): from 5 s (bands at 23 k-points) to 8 s (bands at 135 k-points) on 4 vCPUs (AMD EPYC), summing to 20 s.", "BoltzTraP2, band interpolation and Boltzmann transport (4 atoms, 8 bands, 191 irreducible k-points): 18 s on 4 vCPUs (Intel Xeon).", "BoltzTraP2, band interpolation and search for valleys (4 atoms, 8 bands, 191 irreducible k-points): 11 s on 4 vCPUs (Intel Xeon).", "Together these used 3.3 vCPU-minutes."]}}